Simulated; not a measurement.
{"formula": "As2Se3", "space_group": "C2/m", "property": "a dopant's or impurity's charge states, levels and formation energy", "of": {"defect": "Nb on As's site", "site": ["As", "4i", 0.2954, 0, 0.8623]}, "series": ["Guests on As's site in As2Se3 (C2/m)", "Nb on As's site in different crystals"], "results": {"r²SCAN+rVV10": {"method": {"name": "r²SCAN+rVV10 supercell at one k-point, searched from several starting structures in PBEsol, corrected for its size, and set against HSE06's band edges, with the energies of the states that are stable or nearly so from a larger supercell of 100 atoms at four k-points", "program": "VASP 6.6.1 for the supercells and the alignment of the band edges, and our DFT code for the host's permittivities, gap in HSE06 and competing phases, with our own scripts for the search, the relaxations and the size correction", "known_error": "As it's run here, against 33 measured levels of 4d and 5d metals on a site (21 in Si or Ge), this method was 0.18 eV off on average, or 14% of the gap (35% at worst), and mostly too high, where guessing mid-gap is 26% off. Any that it didn't find in the gap (5) count as at its edge. That passed our mark. For impurities of all sorts it missed our pass mark in Ge, since it lacked over a fifth of the levels and it often mistook the change from one guest to another: 29 levels were 24% of the gap off on average, and mostly too high. The tests of the method as it's run here weren't blind: the calculation, and our rules for which values count, were refined after results on those cases had been seen, though nothing was fitted to them. Formation energies were checked only for 8 interstitial 3d metals in Si, and were 0.43 eV (16%) from measured ones on average, and mostly too low.", "formation_energies": "They are VASP's, all lowered by 0.01 eV, which is our DFT code's difference from it on single points at a charge of +2, each with its own elements. That is because VASP's PAW files here are lighter."}, "values": {"host_band_gap_in_HSE06_eV": 1.06, "stable_charges": [2, 1, 0, -1, -2], "transition_levels": [{"charges": "+2/+1", "above_valence_band_eV": 0.64, "below_conduction_band_eV": 0.42}, {"charges": "+1/0", "below_conduction_band_eV": 0.39}, {"charges": "0/-1", "above_valence_band_eV": 0.8, "below_conduction_band_eV": 0.26}, {"charges": "-1/-2", "above_valence_band_eV": 0.87, "below_conduction_band_eV": 0.19}], "formation_energy_with_fermi_level_at_valence_band_top_eV": {"+2": -0.32, "+1": 0.32, "0": 0.99, "-1": 1.79, "-2": 2.66, "-3": 3.72, "-4": 4.89}, "formation_energy_with_fermi_level_in_mid_gap_eV": 0.74, "growth_for_these_energies": {"favours_the_defect": "most", "chemical_potentials_from_elements_at_0_K_eV": {"Nb": -2.63, "As": -0.01}, "in_equilibrium_with": ["solid NbAsSe₂ from our own calculations", "solid NbSe₂ from the Materials Project"]}, "unpaired_electrons": {"+2": 0, "+1": 1, "0": null, "-1": 1, "-2": 0}, "capture_of_a_carrier": {"check_of_the_relaxation_energy": {"method": "r²SCAN+rVV10 in VASP, on its own structures, corrected for each cell's size", "in_the_first_supercell_at_one_k_point_eV": 0.19, "in_100_atoms_with_four_k_points_eV": 0.19}, "charge_before": 1, "captures": "hole", "zero_phonon_line_eV": 0.64, "relaxation_energy_eV": 0.19, "mean_phonon_energy_meV": 18, "huang_rhys_factor": 10.8, "classical_barrier_to_nonradiative_capture_eV": 0.26, "emission_peak_if_radiative_eV": 0.45, "emission_width_at_300_K_eV": 0.24}}, "bader_charges": {"method": "Bader's partition of r²SCAN+rVV10's density in our DFT code, on VASP's structures and spins, in units of e. They are usually much smaller than formal charges.", "by_the_cell's_charge": {"+2": {"guest": 1.77, "atom_that_it_replaces": 0.66, "nearest_neighbours": [{"element": "Se", "count": 6, "mean_charge": -0.5, "in_the_perfect_crystal": -0.4}]}, "+1": {"guest": 1.66, "atom_that_it_replaces": 0.66, "nearest_neighbours": [{"element": "Se", "count": 6, "mean_charge": -0.52, "in_the_perfect_crystal": -0.4}]}, "0": {"guest": 1.71, "atom_that_it_replaces": 0.66, "nearest_neighbours": [{"element": "Se", "count": 6, "mean_charge": -0.54, "in_the_perfect_crystal": -0.4}]}, "−1": {"guest": 1.59, "atom_that_it_replaces": 0.66, "nearest_neighbours": [{"element": "Se", "count": 6, "mean_charge": -0.57, "in_the_perfect_crystal": -0.4}]}, "−2": {"guest": 1.6, "atom_that_it_replaces": 0.66, "nearest_neighbours": [{"element": "As", "count": 2, "mean_charge": 0.17, "in_the_perfect_crystal": 0.54}, {"element": "Se", "count": 6, "mean_charge": -0.55, "in_the_perfect_crystal": -0.4}]}}}, "second_code": {"method": "Our DFT code repeated the stable states in r²SCAN+rVV10 as single points on VASP's structures and spins, with its own PAW files and its own energies of the elements. It then searched each for a lower electronic state, with the spin free and the atoms held. The structures, the band edges, any change in a larger supercell and any hydrogen-like estimate are taken from the first calculation, so those aren't checked.", "levels_above_valence_band": {"(+2/+1)": {"VASP_eV": 0.64, "dft_eV": 0.64, "difference_as_percent_of_the_gap": -0.4}, "(+1/0)": {"difference_as_percent_of_the_gap": 0.5}, "(0/−1)": {"VASP_eV": 0.8, "dft_eV": 0.8, "difference_as_percent_of_the_gap": -0.2}, "(−1/−2)": {"VASP_eV": 0.87, "dft_eV": 0.87, "difference_as_percent_of_the_gap": -0.1}}, "formation_energy_from_the_elements_in_mid_gap": {"VASP_eV": -1.87, "dft_eV": -1.88, "difference_as_percent": -0.3}, "search_by_charge": {"+2": "It found no state more than 0.05 eV lower.", "+1": "It found no state more than 0.05 eV lower.", "0": "It found no state more than 0.05 eV lower.", "−1": "It found no state more than 0.05 eV lower.", "−2": "It found no state more than 0.05 eV lower."}}, "g0w0": {"method": "Our DFT code ran G₀W₀ from r²SCAN, without spin–orbit coupling, on the host's own cell, with a k-mesh of 7×4×3, and on the defect's closed shells, with the supercell's 50 sites and one k-point. A closed shell's quasiparticle gives the level with the atoms held, and our own code corrects that for the cell's size, taking its charge as a point. VASP's energy of the relaxation that follows is added where an electron leaves, and subtracted where one arrives. A level that takes several electrons at once is the mean of its steps. These levels weren't converged in the cell's size or checked against measurements, and a d or f level can depend strongly on the functional from which G₀W₀ starts.", "host's_gap_eV": 1.04, "levels": {"(+2/+1)": {"r²SCAN+rVV10's_level_as_percent_of_HSE06's_gap": 61, "G₀W₀'s_level_above_its_valence_band_eV": 0.72, "as_percent_of_its_gap": 69, "steps": [{"from_charge": 2, "to_charge": 1, "G₀W₀'s_level_with_the_atoms_held_eV": 0.92, "r²SCAN+rVV10's_relaxation_energy_eV": 0.12, "change_in_a_larger_supercell_eV": -0.08}]}, "(0/−1)": {"r²SCAN+rVV10's_level_as_percent_of_HSE06's_gap": 75, "G₀W₀'s_level_above_its_valence_band_eV": 0.88, "as_percent_of_its_gap": 85, "steps": [{"from_charge": 0, "to_charge": -1, "G₀W₀'s_level_with_the_atoms_held_eV": 1.05, "r²SCAN+rVV10's_relaxation_energy_eV": 0.19, "change_in_a_larger_supercell_eV": 0.02}]}, "(−1/−2)": {"r²SCAN+rVV10's_level_as_percent_of_HSE06's_gap": 82, "G₀W₀'s_level_above_its_valence_band_eV": 0.82, "as_percent_of_its_gap": 79, "steps": [{"from_charge": -2, "to_charge": -1, "G₀W₀'s_level_with_the_atoms_held_eV": 0.23, "r²SCAN+rVV10's_relaxation_energy_eV": 0.3, "change_in_a_larger_supercell_eV": 0.29}]}}}}, "HSE06": {"method": {"name": "HSE06 supercell at one k-point, with the atoms relaxed from where r²SCAN+rVV10 left them after a search in PBEsol, and corrected for its size, with r²SCAN+rVV10's changes of energy in a larger supercell of 100 atoms at four k-points", "program": "Our DFT code, after the semilocal runs in VASP 6.6.1, with our own scripts for the search, the relaxations and the size correction", "known_error": "As it's run here, against 33 measured levels of 4d and 5d metals on a site (21 in Si or Ge), this method was 0.12 eV off on average, or 10% of the gap (32% at worst), and mostly too high, where guessing mid-gap is 26% off. Any that it didn't find in the gap (6) count as at its edge. That passed our mark. For impurities of all sorts it missed our pass mark in Ge, since it lacked over a fifth of the levels and it often mistook the change from one guest to another: 30 levels were 24% of the gap off on average, and mostly too high. The tests of the method as it's run here weren't blind: the calculation, and our rules for which values count, were refined after results on those cases had been seen, though nothing was fitted to them."}, "values": {"host_band_gap_eV": 1.02, "stable_charges": [2, 1, 0, -1, -2], "transition_levels": [{"charges": "+2/+1", "above_valence_band_eV": 0.61, "below_conduction_band_eV": 0.41}, {"charges": "+1/0", "above_valence_band_eV": 0.74, "below_conduction_band_eV": 0.28}, {"charges": "0/-1", "above_valence_band_eV": 0.79, "below_conduction_band_eV": 0.23}, {"charges": "-1/-2", "above_valence_band_eV": 0.92, "below_conduction_band_eV": 0.1}]}}, "DD-RSH-CAM": {"method": {"name": "DD-RSH-CAM supercell at one k-point, with the atoms relaxed from where r²SCAN+rVV10 left them after a search in PBEsol, and corrected for its size, with r²SCAN+rVV10's changes of energy in a larger supercell of 100 atoms at four k-points", "program": "Our DFT code, after the semilocal runs in VASP 6.6.1, with our own scripts for the search, the relaxations and the size correction", "known_error": "As it's run here, against 31 measured levels of 4d and 5d metals on a site (21 in Si or Ge), this method was 0.17 eV off on average, or 13% of the gap (32% at worst), and mostly too high, where guessing mid-gap is 25% off. Any that it didn't find in the gap (6) count as at its edge. That passed our mark. It gave no value for 2 more. For impurities of all sorts it missed our pass mark in Ge, since it lacked over a fifth of the levels and it often mistook the change from one guest to another: 30 levels were 23% of the gap off on average, and mostly too high. The tests of the method as it's run here weren't blind: the calculation, and our rules for which values count, were refined after results on those cases had been seen, though nothing was fitted to them."}, "values": {"host_band_gap_eV": 0.94, "stable_charges": [2, 1, 0, -1, -2], "transition_levels": [{"charges": "+2/+1", "above_valence_band_eV": 0.52, "below_conduction_band_eV": 0.42}, {"charges": "+1/0", "above_valence_band_eV": 0.68, "below_conduction_band_eV": 0.26}, {"charges": "0/-1", "above_valence_band_eV": 0.77, "below_conduction_band_eV": 0.16}, {"charges": "-1/-2", "above_valence_band_eV": 0.93, "below_conduction_band_eV": 0.0}]}}}, "formation_energy_from_the_elements_in_mid_gap": {"about": "The guest comes from its element at 0 K, and any atom that it replaces returns to its own, so no compound limits their chemical potentials. The Fermi level is in the middle of HSE06's gap, and each method has its own lowest charge there. The elements have r²SCAN's structures and magnetic orders in each method, but for weak moments and moves worth under 0.05 eV, and any change that r²SCAN found in a larger supercell is added in each. Unless it's noted otherwise, the r²SCAN and rev-vdW-DF2 values are VASP's, shifted by our DFT code's difference from it on single points in r²SCAN. The HSE06 value comes from the same code and supercells as its levels, with no dispersion forces. The rev-vdW-DF2 value comes from single points in VASP on r²SCAN's structures and spins, at each charge within 0.5 eV of the lowest in r²SCAN. HSE06's and rev-vdW-DF2's formation energies haven't been checked against measurements. HSE06's value rests on elemental Nb, and a hybrid is poorly suited to a metal with partly filled d bands.", "r²SCAN+rVV10": {"program": "VASP, shifted towards our DFT code", "charge": 2, "energy_eV": -1.88}, "HSE06": {"program": "our DFT code", "charge": 2, "energy_eV": -2.13, "by_charge_with_fermi_level_at_valence_band_top_eV": {"+2": -3.15, "+1": -2.54, "0": -1.8, "−1": -1.01, "−2": -0.09}}, "rev-vdW-DF2": {"program": "VASP, shifted towards our DFT code", "charge": 2, "energy_eV": -1.51}, "agreement": {"on_the_sign": "they agree", "spread_eV": 0.62, "spread_as_percent_of_the_mean_size": 34}}, "explaining_quantities": {"about": "These are for the first supercell, and the charges that came out stable, except those whose energy is only an estimate. Each functional relaxes from the last one's structure, and stops once it's predicted to gain under 8 meV more (16 in r²SCAN, after its first step), so distances may be a few hundredths of an Å off its own minimum, or still the last one's. One k-point can split bonds that should be equal, by as much as 6% for a soft centre in a narrow gap, and so a splitting of that size doesn't show a real distortion. A guest's move off its site may be false too. Orbitals are Kohn–Sham ones at the supercell's one k-point, which misses the band edges, and count from that functional's own valence-band top with no correction for the cell's charge, so they aren't transition levels. The nearest atoms needn't all be bonded.", "host_band_edges_on_r²SCAN+rVV10's_structure_with_the_mean_potentials_aligned": {"r²SCAN+rVV10": {"valence_band_top_eV": 0.0, "conduction_band_bottom_eV": 0.74}, "HSE06": {"valence_band_top_eV": -0.15, "conduction_band_bottom_eV": 0.91}}, "host_static_permittivity_in_r²SCAN_principal_values": [13.2, 77.5, 100.7], "r²SCAN+rVV10": {"moments_and_shares": "within VASP's atomic spheres", "nearest_atoms_of_the_replaced_atom_Å": {"Se": [2.53, 2.61, 2.61, 2.76, 2.76, 2.83]}, "by_charge": {"+2": {"nearest_atoms_Å": {"Se": [2.45, 2.56, 2.56, 2.68, 2.68, 2.71]}, "guest_off_its_site_Å": 0.03, "largest_move_of_a_host_atom_Å": 0.17, "the_cell's_moment_μB": 0, "highest_filled_orbital": {"eV": -0.16, "percent_on_the_guest": 3}, "lowest_empty_orbital": {"eV": 0.83, "percent_on_the_guest": 49}}, "+1": {"nearest_atoms_Å": {"Se": [2.54, 2.6, 2.61, 2.65, 2.66, 2.69]}, "guest_off_its_site_Å": 0.1, "largest_move_of_a_host_atom_Å": 0.15, "the_cell's_moment_μB": 1, "moment_on_the_guest_μB": 0.7, "highest_filled_orbital": {"eV": 0.47, "percent_on_the_guest": 54}, "lowest_empty_orbital": {"eV": 0.87, "percent_on_the_guest": 38}}, "0": {"is_settled": false, "nearest_atoms_Å": {"Se": [2.43, 2.5, 2.6, 2.69, 2.69, 2.72]}, "guest_off_its_site_Å": 0.2, "largest_move_of_a_host_atom_Å": 0.72, "the_cell's_moment_μB": 0, "highest_filled_orbital": {"eV": 0.08, "percent_on_the_guest": 10}, "lowest_empty_orbital": {"eV": 0.85, "percent_on_the_guest": 49}}, "-1": {"nearest_atoms_Å": {"Se": [2.46, 2.59, 2.64, 2.66, 2.69, 2.7]}, "guest_off_its_site_Å": 0.21, "largest_move_of_a_host_atom_Å": 0.74, "the_cell's_moment_μB": 1, "moment_on_the_guest_μB": 0.73, "highest_filled_orbital": {"eV": 0.43, "percent_on_the_guest": 55}, "lowest_empty_orbital": {"eV": 0.95, "percent_on_the_guest": 20}}, "-2": {"nearest_atoms_Å": {"As": [2.59, 2.78], "Se": [2.59, 2.62, 2.66, 2.68, 2.74, 2.77]}, "guest_off_its_site_Å": 0.62, "largest_move_of_a_host_atom_Å": 0.95, "the_cell's_moment_μB": 0, "highest_filled_orbital": {"eV": 0.1, "percent_on_the_guest": 7}, "lowest_empty_orbital": {"eV": 0.95, "percent_on_the_guest": 34}}}}, "HSE06": {"moments_and_shares": "Hirshfeld's and Voronoi's, in our DFT code", "nearest_atoms_of_the_replaced_atom_Å": {"Se": [2.51, 2.6, 2.6, 2.76, 2.76, 2.83]}, "by_charge": {"+2": {"nearest_atoms_Å": {"Se": [2.39, 2.56, 2.56, 2.67, 2.67, 2.71]}, "guest_off_its_site_Å": 0.01, "largest_move_of_a_host_atom_Å": 0.18, "the_cell's_moment_μB": 0, "highest_filled_orbital": {"eV": -0.17, "percent_on_the_guest": 2}, "lowest_empty_orbital": {"eV": 1.22, "percent_on_the_guest": 31}}, "+1": {"nearest_atoms_Å": {"Se": [2.53, 2.6, 2.62, 2.63, 2.65, 2.68]}, "guest_off_its_site_Å": 0.1, "largest_move_of_a_host_atom_Å": 0.13, "the_cell's_moment_μB": 1, "moment_on_the_guest_μB": 0.81, "highest_filled_orbital": {"eV": 0.26, "percent_on_the_guest": 35}, "lowest_empty_orbital": {"eV": 1.25, "percent_on_the_guest": 19}}, "0": {"nearest_atoms_Å": {"Se": [2.63, 2.63, 2.64, 2.65, 2.66, 2.66]}, "guest_off_its_site_Å": 0.18, "largest_move_of_a_host_atom_Å": 0.18, "the_cell's_moment_μB": 2, "moment_on_the_guest_μB": 1.48, "highest_filled_orbital": {"eV": 0.41, "percent_on_the_guest": 41}, "lowest_empty_orbital": {"eV": 1.31, "percent_on_the_guest": 7}}, "-1": {"nearest_atoms_Å": {"Se": [2.44, 2.6, 2.64, 2.64, 2.68, 2.68]}, "guest_off_its_site_Å": 0.24, "largest_move_of_a_host_atom_Å": 0.78, "the_cell's_moment_μB": 1, "moment_on_the_guest_μB": 0.85, "highest_filled_orbital": {"eV": 0.22, "percent_on_the_guest": 35}, "lowest_empty_orbital": {"eV": 1.32, "percent_on_the_guest": 10}}, "-2": {"nearest_atoms_Å": {"As": [2.57, 2.76], "Se": [2.58, 2.61, 2.64, 2.67, 2.73, 2.75]}, "guest_off_its_site_Å": 0.64, "largest_move_of_a_host_atom_Å": 0.99, "the_cell's_moment_μB": 0, "highest_filled_orbital": {"eV": 0.04, "percent_on_the_guest": 4}, "lowest_empty_orbital": {"eV": 1.31, "percent_on_the_guest": 18}}}}, "DD-RSH-CAM": {"moments_and_shares": "Hirshfeld's and Voronoi's, in our DFT code", "nearest_atoms_of_the_replaced_atom_Å": {"Se": [2.52, 2.6, 2.6, 2.76, 2.76, 2.82]}, "by_charge": {"+2": {"nearest_atoms_Å": {"Se": [2.42, 2.56, 2.56, 2.67, 2.68, 2.7]}, "guest_off_its_site_Å": 0.01, "largest_move_of_a_host_atom_Å": 0.17, "the_cell's_moment_μB": 0, "highest_filled_orbital": {"eV": -0.17, "percent_on_the_guest": 2}, "lowest_empty_orbital": {"eV": 1.11, "percent_on_the_guest": 33}}, "+1": {"nearest_atoms_Å": {"Se": [2.53, 2.6, 2.61, 2.64, 2.65, 2.68]}, "guest_off_its_site_Å": 0.1, "largest_move_of_a_host_atom_Å": 0.13, "the_cell's_moment_μB": 1, "moment_on_the_guest_μB": 0.83, "highest_filled_orbital": {"eV": 0.22, "percent_on_the_guest": 34}, "lowest_empty_orbital": {"eV": 1.15, "percent_on_the_guest": 20}}, "0": {"nearest_atoms_Å": {"Se": [2.62, 2.63, 2.63, 2.64, 2.64, 2.65]}, "guest_off_its_site_Å": 0.15, "largest_move_of_a_host_atom_Å": 0.18, "the_cell's_moment_μB": 2, "moment_on_the_guest_μB": 1.46, "highest_filled_orbital": {"eV": 0.39, "percent_on_the_guest": 40}, "lowest_empty_orbital": {"eV": 1.21, "percent_on_the_guest": 8}}, "-1": {"nearest_atoms_Å": {"Se": [2.45, 2.61, 2.65, 2.65, 2.67, 2.67]}, "guest_off_its_site_Å": 0.21, "largest_move_of_a_host_atom_Å": 0.77, "the_cell's_moment_μB": 1, "moment_on_the_guest_μB": 0.87, "highest_filled_orbital": {"eV": 0.2, "percent_on_the_guest": 33}, "lowest_empty_orbital": {"eV": 1.22, "percent_on_the_guest": 12}}, "-2": {"nearest_atoms_Å": {"As": [2.57, 2.77], "Se": [2.58, 2.61, 2.64, 2.66, 2.72, 2.75]}, "guest_off_its_site_Å": 0.62, "largest_move_of_a_host_atom_Å": 0.97, "the_cell's_moment_μB": 0, "highest_filled_orbital": {"eV": 0.07, "percent_on_the_guest": 5}, "lowest_empty_orbital": {"eV": 1.21, "percent_on_the_guest": 20}}}}}, "structure": {"host": {"relaxed_in": "r²SCAN+rVV10", "relaxed_by": "our DFT code", "cell": {"a": 13.681, "b": 3.733, "c": 9.505, "beta": 94.74}, "sites": [["As", "4i", 0.1153, 0, 0.4327], ["As", "4i", 0.2954, 0, 0.8623], ["Se", "4i", 0.131, 0, 0.966], ["Se", "4i", 0.2728, 0, 0.3345], ["Se", "4i", 0.4666, 0, 0.7111]], "starting_structure": "a measured one from the Crystallography Open Database"}, "defect_in_r²SCAN+rVV10": {"supercell_vectors_Å": [[-0.808, 0.0, 9.471], [6.841, -9.333, 0.016], [6.841, 9.333, 0.016]], "the_16_nearest_atoms_from_the_guest_by_charge_Å": {"+2": [["Se", -2.22, 0.0, 1.04], ["Se", 0.93, -1.82, 1.54], ["Se", 0.93, 1.82, 1.54], ["Se", -0.8, 1.84, -1.78], ["Se", -0.8, -1.84, -1.78], ["Se", 2.3, 0.0, -1.42], ["As", -1.36, -1.96, 2.67], ["As", -1.36, 1.96, 2.67], ["As", 1.4, 1.92, -2.82], ["As", 1.4, -1.92, -2.82], ["As", -0.02, -3.85, -0.01], ["As", -0.01, 3.86, -0.01], ["Se", -2.32, 3.72, 1.04], ["Se", -2.32, -3.72, 1.03], ["As", -2.13, 0.0, -4.08], ["Se", -0.69, 0.0, 4.58]], "+1": [["Se", -2.27, 0.01, 1.15], ["Se", 0.89, -1.84, 1.62], ["Se", 0.89, 1.85, 1.62], ["Se", -0.78, -1.83, -1.75], ["Se", -0.79, 1.84, -1.75], ["Se", 2.32, 0.0, -1.38], ["As", -1.41, -1.91, 2.72], ["As", -1.41, 1.92, 2.72], ["As", 1.42, 1.93, -2.75], ["As", 1.43, -1.93, -2.76], ["As", -0.02, -3.82, 0.1], ["As", -0.02, 3.82, 0.1], ["Se", -2.34, -3.69, 1.1], ["Se", -2.34, 3.7, 1.1], ["As", -2.13, 0.0, -4.0], ["Se", 2.42, -3.76, -1.36]], "0, not settled": [["Se", -0.81, 1.67, -1.57], ["Se", -2.15, -0.14, 1.27], ["Se", 1.05, 1.74, 1.62], ["Se", -0.72, -1.94, -1.72], ["Se", 1.03, -1.9, 1.61], ["Se", 2.38, -0.07, -1.32], ["As", -1.25, -2.02, 2.7], ["As", -1.24, 1.84, 2.85], ["As", 0.13, 3.67, 0.11], ["As", 1.5, -2.02, -2.7], ["As", 1.76, 1.84, -2.89], ["As", 0.09, -3.95, 0.19], ["As", -1.87, -0.08, -3.9], ["Se", -2.19, 3.62, 1.2], ["Se", -2.18, -3.75, 1.15], ["Se", 2.57, 3.68, -1.37]], "-1": [["Se", -0.88, 1.73, -1.51], ["Se", -2.21, -0.05, 1.35], ["Se", -0.67, -1.89, -1.71], ["Se", 0.97, 1.8, 1.7], ["Se", 1.01, -1.86, 1.67], ["Se", 2.35, -0.05, -1.32], ["As", -1.3, -1.94, 2.71], ["As", 0.08, 3.67, 0.18], ["As", -1.32, 1.84, 2.91], ["As", 1.56, -2.01, -2.73], ["As", 1.68, 1.87, -2.88], ["As", 0.08, -3.89, 0.22], ["As", -1.88, -0.04, -3.82], ["Se", -2.21, -3.68, 1.16], ["Se", -2.23, 3.65, 1.26], ["Se", 2.52, 3.7, -1.33]], "-2": [["As", 1.12, -1.51, -1.78], ["Se", -1.0, 1.93, -1.41], ["Se", -1.24, -1.82, -1.42], ["Se", 2.49, 0.83, -0.42], ["Se", 0.57, -1.7, 1.99], ["Se", -2.44, 0.06, 1.25], ["Se", 0.53, 1.88, 1.96], ["As", 1.09, 1.06, -2.33], ["As", -0.29, -3.76, 0.51], ["As", -1.78, -1.73, 2.9], ["As", -1.77, 1.96, 2.87], ["As", -0.1, 3.9, 0.37], ["Se", 2.13, -3.82, -0.69], ["As", -2.55, 0.11, -3.75], ["Se", -0.36, 0.11, -4.64], ["Se", 2.15, 4.06, -0.89]]}}}, "notes": {"on all the methods": ["Charges from +2 to −4 were calculated, in a supercell of 50 atoms whose images lie 9.5 Å apart. There, at one mean-value k-point, away from Γ, VASP relaxed 157 defect structures with PBEsol, and then, with r²SCAN+rVV10, the best at each charge that the defect held. A relaxation stops, often at its first step in the second functional, once it is predicted to gain under 4 meV more in the first or 8 meV in the second (16 after its first step), and that gain is counted. One that runs out of steps may have up to 50 meV left. The size correction (after Kumagai and Oba) uses a static permittivity of 13 to 101 by axis. Of the structures in PBEsol, 68 began from random distortions on the reported site, at charges of +2, +1, 0, −1, −2, −3 and −4, and 14 of these came to no usable end. Where PBEsol left other forms near the best there, the lowest few were relaxed in r²SCAN+rVV10 too. Last, six in PBEsol began from the best structure of a nearby charge. That stage found no clearly lower state that is counted. Since the first supercell's size can decide between close structures, ten more of them, at charges of +1, 0, −1, −2, −3 and −4, were relaxed in r²SCAN+rVV10 in a larger one too. No clearly lower state came of that. Each of two sites of As had its own search through the charges. The numbers here are for the site As2, on which the defect costs least in r²SCAN+rVV10, to within 0.05 eV, at a charge of −2.", "The levels on the other site are only for information, and are from r²SCAN+rVV10's energies in the first supercell, counted from HSE06's valence-band top. On As1 it costs 0.70 eV more in mid-gap, and has (+2/0) at 0.51 eV; (0/−4) at 0.67 eV.", "Only the nearest neighbours are listed, so longer bonds may be left out.", "An element's sites are numbered in the order in which the structure lists them.", "Every value leaves out spin–orbit coupling, which in r²SCAN+rVV10 hardly changes the host's gap.", "The host was relaxed with its symmetry kept. On a coarser k-mesh that both codes took, VASP's gap with the supercell's PAW files differs from our DFT code's in HSE06 by −0.013 eV (−1.2%), and in DD-RSH-CAM by +0.009 eV (+0.9%).", "DD-RSH-CAM's share of exact exchange comes from the electronic permittivity in r²SCAN, and wasn't made self-consistent. Fitted to the screening in the random-phase approximation on r²SCAN's bands, its inverse range is 1.22 Å⁻¹.", "The search can still miss a lower structure. In 91 settled defects of a random sample, twelve further random starting structures at each charge that they held lowered the least energy at some Fermi level by over 0.1 eV in 11, in r²SCAN's first supercell. The median of those falls was 0.4 eV (17% of the gap), and the largest 1.9 eV. Counting unstable charges too, 27 of 424 states fell by over 0.1 eV. This record's values include no such further random structures.", "To scale any error here, 0.1 eV is 9.4% of this crystal's gap in HSE06. The tests and other runs of ours that the methods' notes cite mostly used earlier builds of the programs."], "on r²SCAN+rVV10": ["Aligned by the mean electrostatic potential, HSE06's valence-band top lies 0.15 eV below r²SCAN+rVV10's, and its conduction-band bottom 0.17 eV above r²SCAN+rVV10's, whose gap is 0.74 eV with the supercell's settings. Unless it is said below, a deep level stays put while those edges move, so its depth changes by that edge's shift.", "With r²SCAN+rVV10, VASP also relaxed the states that are stable or nearly so in a larger supercell, of 100 atoms whose images lie 13.7 Å apart, and corrected them likewise. That changed their energies by +0.28 eV at +2, +0.20 eV at +1, +0.16 eV at 0, +0.18 eV at −1, +0.47 eV at −2, +0.45 eV at −3 and +0.72 eV at −4. In that cell they and the perfect crystal were last relaxed with four k-points in place of one, which by itself changed their energies by up to 0.08 eV. The results include those changes, while the structures and the relaxation that follows a capture are the first cell's. Any other charge takes the change of the nearest one that was repeated. Counting from the valence-band top, the first cell alone gave (+2/−2) at 0.70 eV; (−2/−4) at 0.99 eV. A still larger cell might move (−1/−2) and the formation energy by up to as much again, either way.", "At a charge of +2, it has 6 Se at 2.45 to 2.71 Å, where As had 6 Se at 2.53 to 2.85 Å. At a charge of +1, with one unpaired electron and 70% of the atoms' spin on one Nb, it has 6 Se at 2.54 to 2.69 Å, where As had 6 Se at 2.53 to 2.85 Å. At a charge of 0, it has 6 Se at 2.43 to 2.72 Å, where As had 6 Se at 2.53 to 2.85 Å, and one As atom has moved 0.7 Å towards the defect's site. At a charge of −1, with one unpaired electron and 69% of the atoms' spin on one Nb, it has 6 Se at 2.46 to 2.70 Å, where As had 6 Se at 2.53 to 2.85 Å, and one As atom has moved 0.7 Å towards the defect's site. At a charge of −2, it has 2 As at 2.59 to 2.78 Å and 6 Se at 2.59 to 2.77 Å, where As had 6 Se at 2.53 to 2.85 Å, and lies 0.6 Å off the site, and one Se atom has moved 0.9 Å off its site.", "At a charge of −4 it or the atoms near it can rearrange, but the best such structure that was found misses being stable by 0.11 eV where it comes nearest: it has 2 As at 2.59 Å and 6 Se at 2.66 to 2.84 Å, where As had 6 Se at 2.53 to 2.85 Å, and lies 0.8 Å off the site, and one Se atom has moved 0.9 Å off its site.", "At a charge of +1 the defect can capture a hole from the valence-band top, which frees 0.64 eV. The atoms then move, by 2.0 amu^½ Å in mass-weighted distance, and give 0.19 eV to phonons, so the emission peaks at 0.45 eV. Of that relaxation, 0.09 eV is the correction for the cell's size, mostly for the ions' polarisation beyond it. The motion and its forces are only those within the cell. By the forces that set off that motion, the phonons' mean energy is 18 meV, and so the Huang–Rhys factor is 11. That makes the band 0.14 eV wide at half its height in the cold, and 0.24 eV at 300 K. The two states' parabolas cross 0.26 eV up, which is the classical barrier to capture without light. Any error in HSE06's gap passes into these energies. Stiff modes rule the phonons' mean energy, so the Huang–Rhys factor is a lower bound. This isn't the light of a transition within Nb's own d or f shells, which wasn't calculated. In our tests of an earlier version of this method in GaN, emission peaks were 0.15 to 0.9 eV too low, or 4 to 26% of its gap.", "At a charge of −2 and −4 at least one starting structure didn't settle, or moved atoms too far out for this cell, and is left out. Where Nb has a partly filled d or f shell, its levels are less sure, since r²SCAN misplaces such a shell. The spin isn't settled, since in the first supercell, with two unpaired electrons the charge of 0 lies only about 0.10 eV higher than with none. That near the conduction-band bottom, and at so high a charge, (−1/−2) may not lie in the gap at all, given the error of the correction for the cell's size.", "With the Fermi level less than 0.16 eV above the valence-band top its energy is below zero, so it would form until it had pushed the Fermi level back.", "The charges +1, 0 and −1 are stable by 0.07 eV at most, which is within this method's error, so they may not all be stable.", "The chemical potentials rest on energies at 0 K in r²SCAN+rVV10, by our DFT code, of the elements, the host and any competing phases, each relaxed within its symmetry and searched for lower magnetic states in small cells. Those phases were picked from lists of known and predicted crystals by earlier calculations and learned potentials' estimates, so one may have been missed. Unmeasured cells that seem to be only the host with a little of the guest weren't counted.", "The potentials depend on a compound of which our lists have no measured structure. If it isn't really so stable, the defect would usually cost less.", "By these energies, which may misrank them, this crystal lies at least 14 meV per atom above another form of its formula. Competing phases that are at least four fifths that formula were raised by as much for that part of their atoms, or that difference would count many times over."], "on HSE06": ["Our DFT code then relaxed the perfect cell and eight of the defect's structures in HSE06, on the same lattice but without dispersion forces. The perfect cell's atoms moved by up to 0.03 Å, which gained 0.09 eV, and the defect's structures were given the same moves beforehand. The valence-band top and the gap of 1.02 eV are HSE06's by our DFT code for the crystal's own cell, whose atoms were relaxed likewise, but on a k-mesh and with its symmetry kept. That narrowed the gap by 0.04 eV.", "At each structure's end our DFT code searched for a lower electronic state, with the net spin free. The atoms were held in that search, so it can miss a state that is lower only once they have moved. For the states that count it found none more than 0.03 eV lower.", "With r²SCAN+rVV10, VASP also relaxed the states that are stable or nearly so in a larger supercell, of 100 atoms whose images lie 13.7 Å apart, and corrected them likewise. That changed their energies by +0.28 eV at +2, +0.20 eV at +1, +0.16 eV at 0, +0.18 eV at −1, +0.47 eV at −2, +0.45 eV at −3 and +0.72 eV at −4. In that cell they and the perfect crystal were last relaxed with four k-points in place of one, which by itself changed their energies by up to 0.08 eV. HSE06 wasn't run in that cell, and its energies at those charges are given the same changes. A still larger cell might move a level by up to as much again, either way. Any other charge takes the change of the nearest one that was repeated.", "As the Fermi level rises through the gap, the defect's charge goes from +2 to +1, then 0, then −1, then −2. (+2/+1) lies 0.61 eV above the valence-band top and 0.41 eV below the conduction-band bottom. (+1/0) lies 0.74 eV above the valence-band top and 0.28 eV below the conduction-band bottom. (0/−1) lies 0.79 eV above the valence-band top and 0.23 eV below the conduction-band bottom. (−1/−2) lies 0.92 eV above the valence-band top and 0.10 eV below the conduction-band bottom.", "Counting from the valence-band top, the study from r²SCAN+rVV10's energies, in HSE06's gap of 1.06 eV on r²SCAN's structure, has (+2/+1) at 0.64 eV; (+1/0) at 0.67 eV; (0/−1) at 0.80 eV; (−1/−2) at 0.87 eV.", "At a charge of +2, it has 6 Se at 2.39 to 2.71 Å, where As had 6 Se at 2.51 to 2.85 Å. At a charge of +1, with one unpaired electron and 77% of the atoms' spin on one Nb, it has 6 Se at 2.53 to 2.68 Å, where As had 6 Se at 2.51 to 2.85 Å. At a charge of 0, with two unpaired electrons and 74% of the atoms' spin on one Nb, it has 6 Se at 2.63 to 2.66 Å, where As had 6 Se at 2.51 to 2.85 Å. At a charge of −1, with one unpaired electron and 71% of the atoms' spin on one Nb, it has 6 Se at 2.44 to 2.68 Å, where As had 6 Se at 2.51 to 2.85 Å, and one As atom has moved 0.8 Å towards the defect's site. At a charge of −2, it has 2 As at 2.57 to 2.76 Å and 6 Se at 2.58 to 2.75 Å, where As had 6 Se at 2.51 to 2.85 Å, and lies 0.6 Å off the site, and one Se atom has moved 1.0 Å off its site.", "At a charge of −4 it can rearrange, but the best such structure that was found misses being stable by 0.25 eV where it comes nearest: it has 2 As at 2.59 Å and 6 Se at 2.67 to 2.79 Å, where As had 6 Se at 2.51 to 2.85 Å, and lies 0.8 Å off the site, and one Se atom has moved 0.9 Å off its site.", "The defect's own relaxation in HSE06 gained 0.03 eV at +2, 0.02 eV at +1, 0.03 eV at 0, 0.04 eV at −1, 0.05 eV at −2, 0.07 eV at −3 and 0.09 eV at −4.", "At a charge of +1 the defect can capture a hole from the valence-band top, which frees 0.61 eV. The atoms then move, by 2.6 amu^½ Å in mass-weighted distance, and give 0.28 eV to phonons, so the emission peaks at 0.33 eV. Of that relaxation, 0.12 eV is the correction for the cell's size, mostly for the ions' polarisation beyond it. The motion and its forces are only those within the cell. By the forces that set off that motion, the phonons' mean energy is 17 meV, and so the Huang–Rhys factor is 17. That makes the band 0.16 eV wide at half its height in the cold, and 0.29 eV at 300 K. The two states' parabolas cross 0.10 eV up, which is the classical barrier to capture without light. Any error in HSE06's gap passes into these energies. Stiff modes rule the phonons' mean energy, so the Huang–Rhys factor is a lower bound. This isn't the light of a transition within Nb's own d or f shells, which wasn't calculated. This hybrid's light, as it's calculated here, wasn't checked against measurement.", "At a charge of −2 and −4 at least one starting structure didn't settle, or moved atoms too far out for this cell, and is left out. Where Nb has a partly filled d or f shell, its levels are less sure, since its starting structures and spins come from semilocal functionals, and a hybrid too can misplace such a shell. That near the conduction-band bottom, and at so high a charge, (−1/−2) may not lie in the gap at all, given the error of the correction for the cell's size.", "The charges +1, 0 and −1 are stable by 0.07 eV at most, which is within this method's error, so they may not all be stable."], "on DD-RSH-CAM": ["Our DFT code then relaxed the perfect cell and eight of the defect's structures in DD-RSH-CAM, on the same lattice but without dispersion forces. The perfect cell's atoms moved by up to 0.02 Å, which gained 0.05 eV, and the defect's structures were given the same moves beforehand. The valence-band top and the gap of 0.94 eV are DD-RSH-CAM's by our DFT code for the crystal's own cell, whose atoms were relaxed likewise, but on a k-mesh and with its symmetry kept. That narrowed the gap by 0.02 eV. DD-RSH-CAM's share of exact exchange falls from 100% at short range to 6% at long range, which is the inverse of the crystal's electronic permittivity, and is half way between at 0.4 Å.", "At each structure's end our DFT code searched for a lower electronic state, with the net spin free. The atoms were held in that search, so it can miss a state that is lower only once they have moved. For the states that count it found none more than 0.03 eV lower.", "With r²SCAN+rVV10, VASP also relaxed the states that are stable or nearly so in a larger supercell, of 100 atoms whose images lie 13.7 Å apart, and corrected them likewise. That changed their energies by +0.28 eV at +2, +0.20 eV at +1, +0.16 eV at 0, +0.18 eV at −1, +0.47 eV at −2, +0.45 eV at −3 and +0.72 eV at −4. In that cell they and the perfect crystal were last relaxed with four k-points in place of one, which by itself changed their energies by up to 0.08 eV. DD-RSH-CAM wasn't run in that cell, and its energies at those charges are given the same changes. A still larger cell might move a level by up to as much again, either way. Any other charge takes the change of the nearest one that was repeated.", "As the Fermi level rises through the gap, the defect's charge goes from +2 to +1, then 0, then −1, then −2. (+2/+1) lies 0.52 eV above the valence-band top and 0.42 eV below the conduction-band bottom. (+1/0) lies 0.68 eV above the valence-band top and 0.26 eV below the conduction-band bottom. (0/−1) lies 0.77 eV above the valence-band top and 0.16 eV below the conduction-band bottom. (−1/−2) lies 0.93 eV above the valence-band top and 0.00 eV below the conduction-band bottom.", "Counting from the valence-band top, the study from r²SCAN+rVV10's energies, in HSE06's gap of 1.1 eV, has (+2/+1) at 0.64 eV; (+1/0) at 0.67 eV; (0/−1) at 0.80 eV; (−1/−2) at 0.87 eV. That puts (+2/+1) 0.42 eV, (+1/0) 0.39 eV, (0/−1) 0.26 eV and (−1/−2) 0.19 eV below HSE06's conduction-band bottom.", "At a charge of +2, it has 6 Se at 2.42 to 2.70 Å, where As had 6 Se at 2.52 to 2.84 Å. At a charge of +1, with one unpaired electron and 79% of the atoms' spin on one Nb, it has 6 Se at 2.53 to 2.68 Å, where As had 6 Se at 2.52 to 2.84 Å. At a charge of 0, with two unpaired electrons and 73% of the atoms' spin on one Nb, it has 6 Se at 2.62 to 2.65 Å, where As had 6 Se at 2.52 to 2.84 Å. At a charge of −1, with one unpaired electron and 71% of the atoms' spin on one Nb, it has 6 Se at 2.45 to 2.67 Å, where As had 6 Se at 2.52 to 2.84 Å, and one As atom has moved 0.8 Å towards the defect's site. At a charge of −2, it has 2 As at 2.57 to 2.77 Å and 6 Se at 2.58 to 2.75 Å, where As had 6 Se at 2.52 to 2.84 Å, and lies 0.6 Å off the site, and one Se atom has moved 1.0 Å off its site.", "At a charge of −4 it can rearrange, but the best such structure that was found misses being stable by 0.30 eV where it comes nearest: it has 2 As at 2.58 Å and 6 Se at 2.66 to 2.79 Å, where As had 6 Se at 2.52 to 2.84 Å, and lies 0.8 Å off the site, and one Se atom has moved 0.9 Å off its site.", "The defect's own relaxation in DD-RSH-CAM gained 0.01 eV at +2, 0.02 eV at +1, 0.03 eV at 0, 0.02 eV at −1, 0.03 eV at −2, 0.04 eV at −3 and 0.04 eV at −4.", "At a charge of +1 the defect can capture a hole from the valence-band top, which frees 0.52 eV. The atoms then move, by 2.4 amu^½ Å in mass-weighted distance, and give 0.23 eV to phonons, so the emission peaks at 0.28 eV. Of that relaxation, 0.11 eV is the correction for the cell's size, mostly for the ions' polarisation beyond it. The motion and its forces are only those within the cell. By the forces that set off that motion, the phonons' mean energy is 18 meV, and so the Huang–Rhys factor is 13. That makes the band 0.15 eV wide at half its height in the cold, and 0.26 eV at 300 K. The two states' parabolas cross 0.09 eV up, which is the classical barrier to capture without light. Any error in DD-RSH-CAM's gap passes into these energies. Stiff modes rule the phonons' mean energy, so the Huang–Rhys factor is a lower bound. This isn't the light of a transition within Nb's own d or f shells, which wasn't calculated. This hybrid's light, as it's calculated here, wasn't checked against measurement.", "At a charge of −2 and −4 at least one starting structure didn't settle, or moved atoms too far out for this cell, and is left out. Where Nb has a partly filled d or f shell, its levels are less sure, since its starting structures and spins come from semilocal functionals, and a hybrid too can misplace such a shell. That near the conduction-band bottom, and at so high a charge, (−1/−2) may not lie in the gap at all, given the error of the correction for the cell's size.", "The charges +1, 0 and −1 are stable by 0.08 eV at most, which is within this method's error, so they may not all be stable."]}, "run_times": ["HSE06 single point, with a search for lower states, in our DFT code, 2 runs (50 atoms): 180 to 231 s each on 8 vCPUs (AMD EPYC, Intel Xeon).", "HSE06 relaxation, with a search for lower states, in our DFT code, 9 runs (50 atoms): 121 to 1,823 s each on 8 vCPUs (AMD EPYC, Intel Xeon).", "HSE06 band edges of the host in our DFT code (10 atoms): 22 s on 16 vCPUs (AMD EPYC).", "HSE06 relaxation of the host's own cell in our DFT code (10 atoms): 69 s on 8 vCPUs (AMD EPYC).", "HSE06 band edges of the host in our DFT code (10 atoms): 39 s on 8 vCPUs (AMD EPYC).", "DD-RSH-CAM single point, with a search for lower states, in our DFT code, 2 runs (50 atoms): 186 to 197 s each on 8 vCPUs (AMD EPYC, Intel Xeon).", "DD-RSH-CAM relaxation, with a search for lower states, in our DFT code, 9 runs (50 atoms): 165 to 1,281 s each on 8 vCPUs (AMD EPYC, Intel Xeon).", "DD-RSH-CAM band edges of the host in our DFT code (10 atoms): 30 s on 16 vCPUs (AMD EPYC).", "DD-RSH-CAM relaxation of the host's own cell in our DFT code (10 atoms): 66 s on 8 vCPUs (AMD EPYC).", "DD-RSH-CAM band edges of the host in our DFT code (10 atoms): 181 s on 8 vCPUs (Intel Xeon).", "HSE06 single point of a reference in our DFT code, 2 runs (1 to 2 atoms): 20 to 28 s each on 8 vCPUs (AMD EPYC).", "r²SCAN+rVV10 single point, with a search for lower states, in our DFT code, 6 runs (50 atoms): 43 to 391 s each on 8 vCPUs (AMD EPYC, Intel Xeon).", "r²SCAN+rVV10 single point of a reference in our DFT code, 2 runs (1 to 2 atoms): 3 to 7 s each on 8 vCPUs (AMD EPYC, Intel Xeon).", "G₀W₀ of the host in our DFT code (10 atoms): 166 s on 16 vCPUs (Intel Xeon).", "G₀W₀ of a doped supercell in our DFT code, 3 runs (50 atoms): 61 to 183 s each on 16 vCPUs (AMD EPYC, Intel Xeon)."]}